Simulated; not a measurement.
{"formula": "TlCr2Cl6", "space_group": "P2_1/m", "property": "band gap", "method": {"name": "HSE06, without phonons or spin–orbit coupling", "program": "dft", "known_error": "In our tests on 44 magnetic insulators of 3d metals, HSE06 missed the measured gap, mostly an edge of absorption, by 0.7 eV on average, and was usually too wide."}, "notes": ["Spin–orbit coupling, which is left out, may narrow or close this gap.", "In our tests on 202 insulators with thallium, it took 0.15 eV off the gap in the median, and up to 1.0.", "HSE06 can hold up moments and open a false gap in a compound that is really a metal, as many with one d electron or a mixed valence are.", "HSE06 with spin–orbit coupling isn't set up here for magnets.", "Coordinates of k are in the reciprocal axes of the conventional cell.", "The remaining notes are on the crystal's structure and ground state.", "r²SCAN+U+rVV10 can choose the wrong magnetic order, or give one to a crystal that really has none."], "caution": "The crystal's structure or ground state is in some doubt; see the notes after the results.", "values": {"band_gap_eV": 0.28, "gap_type": "direct", "valence_top_at": "zone-boundary point k = (0.5, 0, −0.5)", "conduction_bottom_at": "zone-boundary point k = (0.5, 0, −0.5)", "least_direct_gap_eV": 0.28, "band_gap_with_spin_orbit_eV": null, "sizes_of_the_largest_moments_within_atomic_spheres_μB": {"Cr": 3.15}}, "structure": {"cell": {"a": 6.292, "b": 10.887, "c": 6.975, "beta": 90.19}, "sites": [["Tl", "2e", 0.2123, 0.25, 0.49], ["Cr", "4f", 0.2612, 0.5853, 0.9843], ["Cl", "2e", 0.6151, 0.25, 0.2304], ["Cl", "2e", 0.8762, 0.25, 0.8318], ["Cl", "4f", 0.063, 0.0588, 0.1993], ["Cl", "4f", 0.4309, 0.0722, 0.808]], "relaxed_in": "r²SCAN+U+rVV10 (U = 1 eV on Cr)", "starting_structure": "a calculated one from the Alexandria database"}, "ground_state": {"method": "r²SCAN+U+rVV10", "program": "dft", "energy_above_hull_meV_per_atom": 54, "band_gap_eV": 0.0, "band_gap_with_spin_orbit_eV": 0.0, "magnetic_order": "ferromagnetic", "kind_of_order_is_decided_in_this_method": false}, "notes_on_the_results": {"notes": ["Both edges belong to the majority spin.", "The remaining notes are on the crystal's structure and ground state.", "The crystal's relaxation began in space group P-31m with 9 atoms in the primitive cell, and didn't keep that symmetry.", "The magnetic order is undecided, since an order that lay near or below parallel spins in rougher runs has no final run on this structure.", "The ground state's Fermi level lies about 0.2 eV above a gap of about 1.4 eV, with 2 electrons between them for every 18 atoms, and about 0.2 eV below a gap of about 0.5 eV, with 2 holes between them for every 18 atoms.", "The crystal comes out as a metal with its U, which suits insulators: a U favours moments, and an order of charges or orbitals that would open a gap can be missed."]}, "run_times": {"this_property": ["HSE06 single point with band energies, 3 runs (18 atoms, 32 k-points, spin-polarised): from 48 s (bands at 8 k-points) to 49 s (bands at 9 k-points) on 32 vCPUs (AMD EPYC), summing to 2.4 min.", "PBEsol+U single point, 2 runs (18 atoms, 9 k-points, spin-polarised): 10 to 15 s each on 4 vCPUs (AMD EPYC).", "PBEsol+U search for the lowest filling of the orbitals (18 atoms, 9 k-points, spin-polarised, light settings): 69 s on 4 vCPUs (AMD EPYC).", "Together these used 84 vCPU-minutes."]}}